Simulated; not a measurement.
{"formula": "Ca2Pt4GaSi3", "space_group": "P-4m2", "property": "Bader charges", "method": {"name": "r²SCAN, with Bader's analysis of the density", "program": "our DFT code", "known_error": "In our tests on over 100 crystals, our DFT code's and VASP's mean charges of an element differed by 0.01 e in the median, and by about 0.3 e at most, in perchlorates, where our DFT code's match a calculation with all the electrons."}, "notes": ["Sites are numbered by element in the order of the structure's list, and are given only where an element's atoms differ by 0.05 e or more.", "A Bader charge is not an oxidation state: in a salt it's usually smaller, and in an alloy it also counts how the atoms share the space.", "Our own script averages the atoms' charges, and gives any maximum of the density on a bond between two like atoms of a non-metal or metalloid to those atoms.", "Electrons between the atoms, as in an electride, count as an atom's unless the density has a maximum there.", "The values leave out spin–orbit coupling."], "structure": {"cell": {"a": 4.198, "c": 10.024}, "sites": [["Ca", "2g", 0, 0.5, 0.2521], ["Pt", "1a", 0, 0, 0], ["Pt", "1b", 0.5, 0.5, 0], ["Pt", "2g", 0, 0.5, 0.635], ["Ga", "1c", 0.5, 0.5, 0.5], ["Si", "1d", 0, 0, 0.5], ["Si", "2g", 0, 0.5, 0.8714]], "relaxed_in": "r²SCAN", "starting_structure": "a calculated one from the Alexandria database"}, "values": {"mean_charges_e": {"Ca": 1.44, "Pt": -1.53, "Ga": 0.59, "Si": 0.88}, "charges_of_unlike_sites_e": {"Pt1": -1.26, "Pt2": -1.27, "Pt3": -1.79, "Si1": 0.63, "Si2": 1.0}, "mean_basin_volumes_Å3": {"Ca": 12.9, "Pt": 24.7, "Ga": 13.5, "Si": 12.8}}, "ground_state": {"method": "r²SCAN", "program": "our DFT code", "energy_above_hull_meV_per_atom": 5, "magnetic_order": "none"}, "run_times": {"this_property": ["Our DFT code, r²SCAN single point with Bader charges (10 atoms, 486 k-points): 51 s on 4 vCPUs (AMD EPYC)."]}}